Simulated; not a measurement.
{"defect": "a dangling bond on Si, backed by three N", "passivant": "Sb in place of the Si", "place": "1.0 Å into the amorphous Si₃N₄ from interface 2, the N face, (000-1), of GaN under Si₃N₄", "stack": "Si₃N₄ on the polar faces of GaN", "series": ["one dangling bond's passivants (at H168, a dangling bond on Si, backed by three N) in a stack of Si₃N₄ on the polar faces of GaN, by the passivant", "Sb in place of the Si on the dangling bonds in a stack of Si₃N₄ on the polar faces of GaN", "Sb in place of the X (X is the site's own atom), at the dangling bond that H168 leaves in a stack of Si₃N₄ on the polar faces of Al₀.₂₅Ga₀.₇₅N, and in stacks of the same bonding, by the channel's share of Al"], "model": "The clean cell has 292 atoms and is 11.5 × 11.5 Å in the plane. It repeats 12 Å of GaN and 11 Å of amorphous Si₃N₄, with no vacuum. In the plane the GaN has r²SCAN's lattice constant (a = 3.184 Å). The film is one small network of about 3.0 g/cm³, which stands in for the glass. 10% of its atoms are H, which its band edges and permittivity leave out. Interface 1 has 13 Ga–N bonds to the film. Interface 2 has seven N–Si bonds to the film, with three threefold N atoms left unbonded to it. Both faces' bonding was chosen by counting electrons, to fill every bond and to offset the crystal's polarisation. In r²SCAN the highest filled level, which lies mostly on N in the film, is 0.4 eV over the channel's valence edge. The cell has one twofold N atom, five fourfold N atoms and one fivefold Si atom. The cell is one of 48 networks that were annealed by switching bonds under a model of springs, with 21 H atoms on chosen sorts of site. The learned potential PET-MAD relaxed the lowest, and r²SCAN chose among eight for a low energy, a clean gap, a small field in the channel and a usual density. The cell was aged until 47 anneals and pushes with PET-MAD proposed nothing that r²SCAN put 0.01 eV lower. r²SCAN then relaxed its atoms and its period. A real interface has many local structures, and this is only one.", "method": "Plane-wave PAW DFT in our DFT code, with waves that fade out about a cutoff of 510 eV and end at 561, the one k-point (¼, ¼, ¼) and 0.01 eV of Gaussian smearing. The meta-GGA r²SCAN and the screened hybrid HSE06 each relaxed all the atoms, at a fixed lattice. The learned potential PET-MAD, which knows no charge, relaxed 12 starts of the bare defect and 15 with the passivant, and proposed their forms. Rough neutral single points, and then the relaxed states' orbitals, suggested which charges could be stable with the Fermi level between about 0.0 and 4.8 eV on HSE06's scale below. No charge past ±4 was tried, nor past ±2 in a cell that differs from the clean one only by an O atom or an added H. r²SCAN relaxed the likeliest forms, and any that were built by rule, with the charge +1, 0 or −1 when bare and +2, 0, −1 or −2 with the passivant. HSE06 relaxed the lowest of them, and further starts. Each charge's lowest state was then solved again with a free spin and a search for lower electronic states. A charge counts only if it stays at the defect, and its periodic images are removed by this study's own solution of Komsa and Pasquarello's model for layered dielectrics. The single points are only of the charges that HSE06 holds. So small a cell can't show a shallow level. A layer's band edges are calculated apart, in the same functional on a k-mesh, and lined up by the potential at its inner atoms. They are the bulk material's, and lack a thin layer's confinement, though a monolayer's are those of the lone sheet. A crystal's have r²SCAN's shift from spin–orbit coupling, which nothing else has, and a glass's lie in the tails of its bands. No energy has vibrations or temperature.", "known_errors": "Against 10 measured activation energies of H₂'s reaction with dangling bonds and of the H's loss, with zero-point terms, HSE06 was 0.35 eV off on average (16% of their size). That missed our marks, but beat predicting no change between like cases. The others' mean misses were: HISS 0.36 eV (17%), r²SCAN 0.39 eV (18%). At the Si and Ge of a channel, its barriers counted from H₂ in the gas were on average 0.33 eV too low (21%), and its energies to free an H atom 0.48 eV too high (18%). Some of the measured barriers count from H₂ dissolved in the oxide, which could move that first error by 0.1 eV (6%) either way. Those are all in Si, SiGe, SiC or SiO₂, and no other material's, passivant's or step's energy was checked. r²SCAN's anharmonic X–H stretches were on average 2.6% from 12 measured ones, some of them on free surfaces. That failed our check, as it did no better between like cases than predicting no change. Against 10 measured levels of dangling bonds at Si and SiC under SiO₂, HSE06 was 0.58 eV off on average (28% of the gap). That failed our check, as it did no better between like cases than predicting no change. On Si its +1/0 levels were on average 0.31 eV too low (28%), and its 0/−1 levels 0.13 eV too high (12%). On SiC those of a C adatom over a second-layer C, which may not be the measured centre, were 2.01 eV too high (62%). On the hollow site, which was tried afterwards, its +1/0 level was 0.43 eV too low (13%), and its 0/−1 level 0.92 eV too high (28%). Against 46 measured levels of main-group defects in bulk crystals, placed in the middle of such stacks' channels, HSE06 gave a value for 43, and was 0.13 eV off on average (7% of the gap). That missed our marks, but beat predicting no change between like cases. Against 24 measured levels of transition metals placed likewise, HSE06 was 0.18 eV off on average (13% of the gap). That passed our check. Against 9 measured levels in insulators, which are less surely assigned, HSE06 gave a value for 7, and was 0.54 eV off on average (8% of the insulator's calculated gap), mostly too low. That missed our marks, but beat predicting no change between like cases. Against 36 measured valence offsets at insulators, HSE06 was 0.73 eV off on average (36% of their size), mostly too low. That missed our marks, but beat predicting no change between like cases. HSE06's isotropic hyperfine couplings were a median of 22% from 9 measured ones. That missed our marks, but beat predicting no change between like cases. This stack's HSE06 barrier for holes from amorphous Si₃N₄ into GaN, at its (0001) face, is 0.10 eV (23%) over the median of 4 laboratories' measurements, which span 1.6 eV. This stack's HSE06 barrier for holes from GaN into amorphous Si₃N₄, at its (000-1) face, is 0.51 eV (11% of the latter layer's calculated gap) under the median of 2 laboratories' measurements. At the nitride's K centre (a dangling bond on Si with three N behind it), HSE06 had the neutral's spin on that Si, as measured, at 6 of 6 sites, and the measured negative U at 2 of 6 sites (with no value at 1). The mean of its two levels was 1.22 eV too low (27% of the gap). This is no independent check. A 4×4 k-mesh moved r²SCAN's formation energies of seven defects by up to 0.03 eV (about 1%) in a stack on Si that is 12 Å wide, and a Si vacancy's by 0.18 eV (about 5%) in one of 11 Å. The search for forms had one round unless the method says two, and it can miss a lower one, above all in a glass. After one round, a harder search put some charge over 0.1 eV lower in r²SCAN in 18 of 70 random defects, by 0.55 eV on average (19% of those formation energies) and up to 1.3. After two, a third round did so in 8 of 50 others, by 0.47 eV on average (23% of those formation energies) and up to 1.0. A state with fewer than two unpaired electrons had our DFT code's light search for lower electronic states, and its standard one lowered none of 180 such states. In 139 defects, VASP's r²SCAN levels on the same structures differed by 0.02 eV on average (0.8% of the first layer's HSE06 gap). In 73 cases drawn at random, a wider search from another seed found a passivated form over 0.1 eV lower in r²SCAN for 21, by up to 3.44 eV (74% of its binding energy). In 69 cases, VASP's r²SCAN binding energy on the same structures differed by 0.03 eV on average (0.5%).", "notes": ["In HSE06 the valence band of amorphous Si₃N₄ reaches into the gap of GaN, to 0.31 eV, so a level or a Fermi level under that lies in that band.", "At a level outside the gap of GaN, one of the two charges would in time give its carrier to those bands. It stays at the defect here, since this thin cell's gap is wider or its own atoms hold it.", "Bare: The defect may have further levels in its own layer's wider gap, since a charge whose orbital lies in the bands of GaN can't be kept on it here.", "With the passivant: The defect may have further levels in its own layer's wider gap, since a charge whose orbital lies in the bands of GaN can't be kept on it here.", "With the passivant: A level within about 1 eV of an edge of amorphous Si₃N₄ may be that of a carrier which the glass traps by itself, beside the defect."], "conventions": "Edges, levels and orbitals count from each functional's own valence edge of GaN, where that layer comes nearest to the bare defect. A built-in field makes that edge vary with depth, which moves any energy that changes the charge. A binding energy is what it takes to remove the passivant, and a reaction energy is negative where passivation gives energy off. A solid element has its r²SCAN structure, a dense k-mesh, and no spin unless it's Cr, Mn, Fe, Co or Ni. An energy at an edge or at mid-gap has the Fermi level there in GaN, and each defect in its lowest held charge. Atoms keep their numbers in the clean stack, added ones follow those, and z runs across the layers. Each near atom is at its periodic image nearest the defect, so a bond may cross the cell's edge. An IAO charge is an atom's charge in our DFT code's intrinsic atomic orbitals.", "band_edges_eV": {"HSE06": {"GaN": {"valence": 0.0, "conduction": 3.21}, "amorphous Si₃N₄": {"valence": 0.31, "conduction": 4.76}}, "HISS": {"GaN": {"valence": 0.0, "conduction": 4.06}, "amorphous Si₃N₄": {"valence": 0.24, "conduction": 5.52}}, "TASK": {"GaN": {"valence": 0.0, "conduction": 3.11}, "amorphous Si₃N₄": {"valence": 0.4, "conduction": 4.91}}, "r²SCAN": {"GaN": {"valence": 0.0, "conduction": 2.36}, "amorphous Si₃N₄": {"valence": 0.4, "conduction": 3.95}}, "G₀W₀ from HSE06, in the bulk crystal, on HSE06's scale, with no like correction to the defect's levels": {"known_error": "G₀W₀'s edges aren't shown to be better than the hybrids'. It has no vertex terms or vibrations, its gap of Si is 1.41 eV, or 26% over the 1.12 measured at room temperature, and a start from r²SCAN made seven crystals' gaps 6 to 15% narrower.", "GaN": {"valence": -0.8, "conduction": 3.11}}}, "reaction_energy_at_mid-gap_eV": {"exchanging atoms with rhombohedral Sb and Si": {"HSE06": 2.41, "HISS": 2.39, "r²SCAN": 2.13}}, "effect on the gap of GaN": {"bare, it has a deep level in the gap; with the passivant, it is neutral across the gap": ["HSE06", "HISS", "TASK"], "bare, it has the charge +1 across the gap, as a fixed charge or an ionised donor; with the passivant, it is neutral across the gap": ["r²SCAN"]}, "lowest_held_charges_as_the_Fermi_level_rises_through_that_gap": {"bare": {"HSE06": ["+1", "0"], "HISS": ["+1", "0", "−1"], "TASK": ["+1", "0", "−1"], "r²SCAN": ["+1"]}, "passivated": {"HSE06": ["0"], "HISS": ["0"], "TASK": ["0"], "r²SCAN": ["0"]}}, "charge_transition_levels_eV": {"bare": {"+1/0": {"HSE06": 3.06, "HISS": 3.36, "TASK": 2.65, "r²SCAN": 2.37}, "0/−1": {"HSE06": 3.23, "HISS": 3.79, "TASK": 3.09, "r²SCAN": 2.71}}, "passivated": {"0/−1, which are never the lowest together in HSE06": {"HSE06": 4.22, "HISS": 4.72, "TASK": 3.97, "r²SCAN": 3.6}, "0/−2": {"HSE06": 4.14, "HISS": 4.65, "TASK": 3.88, "r²SCAN": 3.55}, "−1/−2, which are never the lowest together in HSE06": {"HSE06": 4.05, "HISS": 4.58, "TASK": 3.79, "r²SCAN": 3.5}}}, "agreement_of_the_functionals": {"all_give_the_reaction_with_the_elements_one_sign": true}, "bare_at_mid-gap_in_HSE06": [{"charge": "+1", "net_spin_moment_mu_B": 0, "atoms": [{"atom": "Si167", "bonds_angstrom": {"N259": 1.722, "N248": 1.754, "N8": 1.776, "N7": 1.936}, "bond_angles_degrees": [93.6, 105.9, 110.9, 113.9, 115.3, 115.9], "iao_charge": 1.46, "iao_charge_in_the_clean_stack": 1.28}], "new_bonds_angstrom": {"N7–Si167": 1.94}, "largest_move_of_a_host_atom_angstrom": {"within 5 Å": 1.27, "beyond": 0.14}, "included_correction_for_periodic_images_eV": 0.1}], "passivated_in_HSE06": [{"charge": "0", "net_spin_moment_mu_B": 0, "atoms": [{"atom": "Sb293", "bonds_angstrom": {"N259": 2.081, "N8": 2.106, "N248": 2.153}, "bond_angles_degrees": [96.6, 97.1, 97.5], "iao_charge": 1.26}], "new_bonds_angstrom": {"N8–Sb293": 2.11, "Si223–N250": 2.2, "N248–Sb293": 2.15, "N259–Sb293": 2.08}, "largest_move_of_a_host_atom_angstrom": {"within 5 Å": 0.25, "beyond": 0.1}, "included_correction_for_periodic_images_eV": 0.0, "near_atoms_angstrom": {"Sb293": [0.0, 0.0, 0.0], "N259": [-1.27, -1.59, -0.43], "N8": [0.21, -0.41, 2.06], "N248": [1.84, -0.92, -0.64], "N273": [-0.17, -0.34, -2.53], "Si195": [-0.69, -1.91, -2.0], "H163": [-0.61, 2.7, 1.12], "Si189": [1.57, -1.26, -2.32], "Ga23": [-1.15, 0.85, 2.72], "Ga26": [1.95, 0.13, 2.66], "H174": [2.37, 2.11, 1.12], "Si227": [-1.34, 1.05, -2.94], "Ga20": [-0.2, -2.23, 2.57], "N11": [-0.64, 2.66, 2.14], "Si219": [3.39, -0.82, 0.09], "N5": [-2.82, 0.36, 2.08], "N252": [1.91, 1.62, -2.48]}}, {"charge": "−1", "net_spin_moment_mu_B": 1, "atoms": [{"atom": "Sb293", "bonds_angstrom": {"N248": 2.124, "N8": 2.147}, "bond_angles_degrees": [98.1], "iao_charge": 0.87}], "new_bonds_angstrom": {"N8–Sb293": 2.15, "Si223–N250": 2.02, "N248–Sb293": 2.12}, "largest_move_of_a_host_atom_angstrom": {"within 5 Å": 0.39, "beyond": 0.17}, "hirshfeld_spins": {"Sb293": 0.51, "N259": 0.08}, "hyperfine_couplings_MHz": [{"atom": "Sb293", "isotope": "Sb-121", "isotropic": 300.7, "principal_values": [-148.7, -131.0, 1182.0]}, {"atom": "N259", "isotope": "N-14", "isotropic": 47.7, "principal_values": [44.1, 44.3, 54.7]}, {"atom": "N13", "isotope": "N-14", "isotropic": 15.7, "principal_values": [14.5, 14.5, 18.2]}, {"atom": "N273", "isotope": "N-14", "isotropic": 8.2, "principal_values": [5.9, 5.9, 12.6]}], "localised_orbitals": [{"eV": 3.17, "spin": "up", "filling": 1.0, "share_on_the_near_atoms": 0.83, "largest_shares": {"Sb293": 0.41, "N259": 0.1, "H174": 0.09}}, {"eV": 4.73, "spin": "down", "filling": 0.0, "share_on_the_near_atoms": 0.57, "largest_shares": {"Sb293": 0.28, "H174": 0.07, "N259": 0.06}}], "included_correction_for_periodic_images_eV": 0.11}, {"charge": "−2", "net_spin_moment_mu_B": 0, "atoms": [{"atom": "Sb293", "bonds_angstrom": {"N248": 2.128, "N8": 2.246}, "bond_angles_degrees": [94.8], "iao_charge": 0.51}], "new_bonds_angstrom": {"N8–Sb293": 2.25, "Si223–N250": 1.97, "N248–Sb293": 2.13}, "largest_move_of_a_host_atom_angstrom": {"within 5 Å": 0.58, "beyond": 0.4}, "localised_orbitals": [{"eV": 3.48, "spin": "both", "filling": 1.0, "share_on_the_near_atoms": 0.82, "largest_shares": {"Sb293": 0.4, "H174": 0.11}}], "included_correction_for_periodic_images_eV": 0.44}], "charges_tried_and_not_held_with_the_passivant": {"r²SCAN": {"+2": "a hole lay in the stack's own filled states, wholly or in part"}}, "run_times": ["r²SCAN relaxation in our DFT code, 7 runs (291 to 292 atoms): 60 to 322 s each on 16 vCPUs (AMD EPYC).", "search of the defect's forms with the learned potential PET-MAD, 2 runs (291 atoms): 236 to 447 s each on 16 vCPUs (AMD EPYC, Intel Xeon).", "r²SCAN single point with a search for lower states in our DFT code, 4 runs (291 to 292 atoms): 124 to 329 s each on 16 vCPUs (AMD EPYC, Intel Xeon).", "r²SCAN rough single points on the proposed forms in our DFT code, 3 runs (291 atoms): 24 to 118 s each on 16 vCPUs (AMD EPYC).", "HSE06 relaxation in our DFT code (292 atoms): 520 s on 16 vCPUs (AMD EPYC).", "HSE06 single point with a search for lower states in our DFT code (292 atoms): 599 s on 32 vCPUs (AMD EPYC).", "HSE06 relaxation in our DFT code, 3 runs (291 atoms): 21 to 39 s each on one H200.", "HSE06 single point with a search for lower states in our DFT code, 3 runs (291 atoms): 36 to 51 s each on one H200.", "HISS single point with a search for lower states in our DFT code, 3 runs (291 atoms): 60 to 78 s each on one H200.", "HISS single point with a search for lower states in our DFT code (292 atoms): 620 s on 32 vCPUs (AMD EPYC).", "TASK single point with a search for lower states in our DFT code, 4 runs (291 to 292 atoms): 135 to 543 s each on 16 vCPUs (AMD EPYC, Intel Xeon).", "r²SCAN relaxation in our DFT code, 8 runs (291 to 292 atoms): 12 to 23 s each on one H100.", "r²SCAN single point with a search for lower states in our DFT code, 3 runs (291 atoms): 13 to 23 s each on one H100.", "HSE06 relaxation in our DFT code, 3 runs (291 atoms): 18 to 31 s each on one H100.", "HSE06 single point with a search for lower states in our DFT code, 3 runs (291 atoms): 40 to 49 s each on one H100.", "HISS single point with a search for lower states in our DFT code, 3 runs (291 atoms): 54 to 64 s each on one H100.", "TASK single point with a search for lower states in our DFT code, 3 runs (291 atoms): 13 to 20 s each on one H100."]}